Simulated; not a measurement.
{"formula": "PdSe2O5", "space_group": "C2/c", "property": "point defect", "of": {"defect": "N on O's site", "site": ["O", "8f", 0.1292, 0.2314, 0.5076]}, "method": {"name": "r²SCAN+rVV10 supercell at one k-point, searched from several starting structures in PBEsol, corrected for its size, and set against HSE06's band edges", "program": "VASP 6.6.1, with our DFT code for the band edges and the permittivity, and pydefect 0.10.1 for the correction", "known_error": "Twenty-four acceptors' levels were 0.26 eV from measured ones on average, and mostly too deep; formation energies were 0.5 eV off for Schottky and Frenkel pairs, nearly all in halides, and a like calculation of neutral oxygen vacancies was 0.8 eV off."}, "notes": ["Only the nearest neighbours are listed, so longer bonds may be left out. In such a compound of Pd, HSE06's gap may be too wide as well as too narrow, and the levels' depths err with it. The edges' error also passes into the formation energies of charged states, and of those with a shallow or localised carrier.", "The remaining notes are on the crystal's structure and ground state.", "In our tests on compounds of Rh, Ir, Pd, Pt or Au with oxygen or a halogen, the gap in r²SCAN+rVV10 was typically 30 to 50% narrower than HSE06's, which may itself be too wide."], "caution": "Some of these results are doubtful; see the notes after them.", "values": {"host_band_gap_eV": 2.85, "stable_charges": [0, -1], "transition_levels": [{"charges": "0/-1", "above_valence_band_eV": 1.52, "below_conduction_band_eV": 1.34}], "formation_energy_with_fermi_level_at_valence_band_top_eV": {"+1": 4.52, "0": 3.56, "-1": 5.08}, "formation_energy_with_fermi_level_in_mid_gap_eV": 3.56, "growth_for_these_energies": {"chemical_potentials_from_elements_at_0_K_eV": {"N": -1.03, "O": -0.94}, "in_equilibrium_with": ["N₂ gas at 1000 K and 1 bar", "solid SeO₂ from the Materials Project", "solid PdSe from the Materials Project"]}, "unpaired_electrons": {"0": 1, "-1": 0}, "capture_of_a_carrier": {"charge_before": -1, "captures": "hole", "zero_phonon_line_eV": 1.52, "relaxation_energy_eV": 0.4, "mean_phonon_energy_meV": 49, "huang_rhys_factor": 8.2, "classical_barrier_to_nonradiative_capture_eV": 0.79, "emission_peak_if_radiative_eV": 1.12, "emission_width_at_300_K_eV": 0.38}}, "structure": {"cell": {"a": 12.172, "b": 5.598, "c": 7.065, "beta": 107.59}, "sites": [["Pd", "4a", 0, 0, 0], ["Se", "8f", 0.1397, 0.4115, 0.3208], ["O", "4e", 0, 0.5509, 0.25], ["O", "8f", 0.1296, 0.2299, 0.1266], ["O", "8f", 0.1292, 0.2314, 0.5076]], "relaxed_in": "r²SCAN+rVV10", "starting_structure": "a measured one from the Crystallography Open Database"}, "ground_state": {"method": "r²SCAN+rVV10", "program": "our DFT code", "energy_above_hull_meV_per_atom": 0, "magnetic_order": "none"}, "notes_on_the_results": {"notes": ["Charges from +1 to −1 were calculated, in a supercell of 80 atoms whose images lie 10.4 Å apart. There, at one mean-value k-point, away from Γ, VASP relaxed twelve defect structures with PBEsol, and then, with r²SCAN+rVV10, the best at each charge that the defect held. A relaxation stops, often at its first step in the second functional, once it is predicted to gain under 4 meV more in the first or 8 meV in the second, and that gain is counted. One that runs out of steps may have up to 50 meV left. The size correction (after Kumagai and Oba) uses a static permittivity of 5.7 to 8.3 by axis. Of three sites it is on the one that is lowest at a charge of −1, by 0.01 and 0.14 eV in PBEsol. Its other charges were started only there, and on another site its levels may differ.", "Aligned by the mean electrostatic potential, HSE06's valence-band top lies 0.97 eV below r²SCAN+rVV10's, and its conduction-band bottom 0.70 eV above r²SCAN+rVV10's, whose gap is 1.19 eV with the supercell's settings. Unless it is said below, a deep level stays put while those edges move, so its depth changes by that edge's shift.", "At a charge of −1, it has 1 Se at 1.70 Å and 1 Pd at 1.98 Å, where O had 1 Se at 1.70 Å and 1 Pd at 2.03 Å. At a charge of 0, with one unpaired electron and 77% of the atoms' spin on one N and one Pd, it has 1 Se at 1.78 Å and 1 Pd at 1.90 Å, where O had 1 Se at 1.70 Å and 1 Pd at 2.03 Å.", "By these energies the crystal can't form from O₂ at 1000 K and 1 bar (−1.10 eV for O), so the growth that needs the least of that gas is taken, whether or not it is the best.", "At a charge of −1 the defect can capture a hole from the valence-band top, which frees 1.52 eV. The atoms then move, by 2.0 amu^½ Å in mass-weighted distance, and give 0.40 eV to phonons, so the emission peaks at 1.12 eV. Of that relaxation, 0.13 eV is the correction for the cell's size, mostly for the ions' polarisation beyond it. The motion and its forces are only those within the cell. By the forces that set off that motion, the phonons' mean energy is 49 meV, and so the Huang–Rhys factor is 8.2. That makes the band 0.33 eV wide at half its height in the cold, and 0.38 eV at 300 K. The two states' parabolas cross 0.79 eV up, which is the classical barrier to capture without light. Any error in HSE06's gap passes into these energies. Stiff modes rule the phonons' mean energy, so the Huang–Rhys factor is a lower bound. In our tests in GaN, this method's emission peaks were 0.15 to 0.9 eV too low."]}, "run_times": {"this_property": ["Our DFT code, r²SCAN single point, 2 runs (16 atoms): 14 s (48 k-points) and 14 s (200 k-points) on 4 vCPUs.", "Our DFT code, r²SCAN single point with band energies (16 atoms, 48 k-points, bands at 88 k-points): 10 s on 16 vCPUs (AMD EPYC).", "Our DFT code, r²SCAN single point with band energies, 2 runs (16 atoms): 13 s (48 k-points, bands at 26 k-points) and 14 s (108 k-points, bands at 4 k-points) on 4 vCPUs.", "Our DFT code, HSE06 single point with band energies (16 atoms, 75 k-points, bands at 2 k-points): 1.8 min on 16 vCPUs (AMD EPYC).", "Our DFT code, r²SCAN DFPT Γ-point phonons, permittivity and Born charges with their ground state (16 atoms, 120 k-points, further k-points of its own for the field's response): 1.9 min on 16 vCPUs (AMD EPYC).", "pydefect, finite-size charge corrections, 17 runs: 2 to 3 s each on 4 vCPUs (AMD EPYC), summing to 44 s.", "Its runs, timed or not, include those on the perfect crystal, and any on an element, but not those behind its hull of competing phases."]}}